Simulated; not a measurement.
{"what": "Modifying a surface, as before an etch: OH replaced by Br, on hydroxylated anatase TiO₂(001), with 4.7 terminal OH per nm²", "coverage": "1 exchange in the cell, which is 0.8 per nm², or 1/9 for each (1×1) cell of the unreconstructed face", "series": "The coverage changes, through 1, 2, 4 and 6 in the cell.", "method": "Plane-wave PAW DFT in our DFT code, with a smooth cutoff centred on 570 eV, a Γ-centred 2×2 mesh, a dipole correction, and Gaussian smearing of 0.02 eV, extrapolated to zero. Slabs and gases were relaxed in r²SCAN+rVV10. RPBE, rev-vdW-DF2 and HSE06 are single points on the r²SCAN+rVV10 structures and lattice, and of those only rev-vdW-DF2 has dispersion. The cell keeps the untreated lattice, so a modified layer can be strained. Energies have no zero-point, thermal or spin–orbit terms, and none is a barrier. Each slab's energy had a search for lower electronic states, spin-polarised ones included (a lighter one in HSE06). Each gas is the lowest of a few shapes, in each functional's own lowest spin, which needn't be the measured ground state.", "starting_surface": "Ti₃₆H₁₂O₇₈, over 128.3 Å². The slab was cut from the bulk crystal, with 4 trilayers, of which the lowest 2 are held. Split water has opened every third row of its Ti–O–Ti bridges, at places that were sought with the learned potential PET-MAD and ranked in r²SCAN+rVV10. Its back has the same ending, which is held too. The spacing of the opened rows is this cell's, and the slab leaves out the real clean face's reconstruction. One OH in six gives no hydrogen bond.", "search": "Basin hopping with short anneals, on the learned potentials PET-MAD-XS and PET-MAD-S (1.6), which have no spin, tried 4,089 structures, with the added atoms on the surface, in its bonds and beneath it. The lowest structures with other added elements were also tried here, first on a learned potential. The surface's own atoms could move, but none was added or lost beyond the exchange, which fixes only the net composition. A structure didn't count if a molecule had come off (but for a hydride that hydrogen bonds hold), if two like added atoms had bonded, if one lay among the held atoms, or if it stood over 6 Å above the starting top. DFT calculated 16 of them and relaxed 16, with PET-MAD-S choosing the optimiser's steps. The lowest in this cell needn't be the real surface's form, nor one that it can reach.", "known_errors": "This surface's values haven't been checked against measurements. On elemental metals, r²SCAN+rVV10 overbound 14 measured adatoms by a mean 12% of their bonds (0.41 eV), and RPBE erred by 5%. Against nine measured enthalpies of reactions among main-group gases, the bare electronic energies were off by a mean 2% (0.16 eV) in r²SCAN+rVV10, 8% in RPBE, 5% in rev-vdW-DF2 and 2% in HSE06. Against four of tungsten's fluorides, which also lack spin–orbit coupling, r²SCAN+rVV10 overbound by a mean 7% (0.9 eV). Removal energies haven't been checked against measurements, and aren't etch rates. They can jump by several eV between coverages, with how well the hole heals. Of about 1,600 whose remaining atoms another calculation also reached, a fifth were over 10% lower with the rest in its lowest known form. RPBE's removal energies can be far below the others'. In one test each on Si, TiN and HfO₂, relaxing the slabs in RPBE at its own volume raised them by 1, 5 and 19% (up to 0.65 eV), which closed under a fifth of that difference. A second search, twice as hard and from another seed, ended over 0.05 eV a cell above or below the first in 3 of 78 plain overlayers, and in 33 of 76 rebuilt layers. Those 33 differed by a median 3% of the mean reaction energy (0.04 eV), and four by over 10%. On the same structures and one k-point, VASP differed from our DFT code by a mean 0.7% in both 173 reaction energies (0.01 eV) and 100 removal energies (0.03 eV). Lower structures can still have been missed. A rebuilt layer's shift of levels depends on the structure that its search ended in, which all the methods share. In 76 such layers a second search moved it by a mean 22% (0.24 eV) in r²SCAN+rVV10, and by up to 2 eV, with a change of sign. It moved 78 plain overlayers' shifts by a mean 4%, and seven of those by 0.05 to 0.5 eV.", "lowest_structure_in_r²SCAN+rVV10": "Back bonds broken in the cell, besides those of the atoms that were exchanged: 1. Added atoms that lie beneath a neighbour: 0.", "reaction_energies_eV (negative is downhill)": [{"reaction": "OH(surface) + HBr(g) → Br(surface) + H₂O(g)", "mean_from_the_starting_surface": {"r²SCAN+rVV10": -0.1, "RPBE": -0.12, "rev-vdW-DF2": -0.08, "HSE06": -0.08}, "methods_on_its_sign": "they agree"}, {"reaction": "OH(surface) + 1/2 Br₂(g) → Br(surface) + 1/2 O₂(g) + 1/2 H₂(g)", "mean_from_the_starting_surface": {"r²SCAN+rVV10": 1.86, "RPBE": 1.77, "rev-vdW-DF2": 1.9, "HSE06": 2.0}, "methods_on_its_sign": "they agree"}], "the_modified_layer": {"about": "All in r²SCAN+rVV10, as means over each group. For the surface's own atoms, two numbers are the values before and after the modification. Bonds are judged by distance. A back bond joins two of the starting surface's atoms, other than H and terminal groups, and counts as broken once it's 25% longer or another atom has gone into it. ICOHP (more negative for a stronger covalent bond, and not a bond energy) and the bond order ICOBI come from our DFT code's own, still provisional projection, and compare only between bonds of the same elements. Bader's charges are left out where their basins are in doubt. Löwdin's depend on the projection, and show only trends.", "added_atoms": [{"atoms": "1 Br, bonded to 1 Ti", "height_over_those_Å": 2.38, "Bader_charge_e": -0.58, "Löwdin_charge_e": -0.34, "Br–Ti": {"length_Å": 2.48, "ICOHP_eV": -3.41, "ICOBI": 0.74}}], "lowest_and_highest_added_atom_over_the_starting_top_Å": [0.08, 0.08], "mean_distance_to_the_nearest_like_added_atom_Å": {"Br": 11.33}, "the_surface's_atoms": [{"atoms": "1 Ti, bonded to 1 Br of the added atoms", "rise_Å": -0.02, "Bader_charge_e": [2.31, 2.24], "change_of_Löwdin_charge_e": -0.09, "back_bonds_an_atom": {"before": 4.0, "kept": 3.0, "broken": 1.0}, "kept_back_bonds": {"to": "O", "length_Å": [1.977, 1.954], "ICOHP_eV": [-3.85, -4.14], "ICOBI": [0.554, 0.629]}}], "broken_back_bonds_in_the_cell": 1}, "levels_eV": {"about": "The edges are the highest filled and lowest empty levels on the mesh, from the vacuum over the top face. The whole slab's are often states of its untreated back, so the upper half's take only levels with a third or more of their weight above about the starting slab's middle, and can jump by 1 eV or more as a level crosses that share. They are a thin slab's, which may be surface states, and aren't the bulk's ionisation energy or electron affinity.", "edges": {"r²SCAN+rVV10": {"before": {"whole_slab": [-7.97, -5.15], "upper_half": [-7.97, -5.15]}, "after": {"whole_slab": [-7.88, -5.46], "upper_half": [-7.88, -5.46]}}, "HSE06": {"before": {"whole_slab": [-8.77, -4.8], "upper_half": [-8.77, -4.8]}, "after": {"whole_slab": [-8.44, -5.11], "upper_half": [-8.44, -5.11]}}}, "rise_of_the_vacuum_level_over_the_held_atoms'_potential": {"r²SCAN+rVV10": 0.32, "RPBE": 0.32, "rev-vdW-DF2": 0.3, "HSE06": 0.31}}, "other_structures": {"others_that_r²SCAN+rVV10_relaxed_to_within_0.01_to_0.2_eV_a_cell": 7, "some_with_other_sites_or_bonds (which needn't be the next lowest)": [{"r²SCAN+rVV10_energy_above_this_one_eV_a_cell": 0.06, "added_atoms": "1 Br bonded to 1 Ti. Broken bonds of the surface's own: 0."}]}, "structure": {"about": "Relaxed in r²SCAN+rVV10, in Cartesian Å, and without its 90 deepest atoms.", "cell": [[11.325, 0.0, 0.0], [0.0, 11.325, 0.0], [0.0, 0.0, 31.0]], "added": ["Br 0.24 5.94 13.87"], "others": ["H 2.86 5.22 13.59", "H 0.05 8.01 13.42", "H 6.29 2.48 13.25", "H 7.55 4.06 13.08", "O 11.30 8.91 13.04", "O 3.63 5.03 13.03", "H 3.87 3.49 13.02", "O 7.62 5.05 13.01", "O 7.21 2.51 12.93", "O 4.01 2.50 12.91", "O 7.57 7.77 12.11", "O 3.73 11.09 12.11", "O 7.58 11.09 12.09", "O 3.72 7.75 12.06", "O 11.30 0.18 12.03", "O 11.31 3.59 11.87", "Ti 7.58 6.05 11.57", "Ti 11.31 9.79 11.53", "Ti 3.77 6.07 11.51", "Ti 3.79 1.45 11.50", "Ti 0.01 5.29 11.49", "Ti 7.53 1.43 11.48", "Ti 7.56 9.41 11.34", "Ti 3.74 9.44 11.34", "Ti 11.32 1.83 11.27", "O 5.64 5.80 11.12", "O 9.52 5.81 11.10", "O 1.84 5.77 11.07", "O 9.37 1.84 11.03", "O 1.84 9.46 11.02", "O 1.91 1.81 11.02", "O 9.46 9.46 11.00", "O 5.65 9.45 11.00", "O 5.67 1.53 10.98"]}, "run_times": ["r²SCAN+rVV10 relaxation of the starting surface in our DFT code, with other functionals' single points (126 atoms): 705 s on 16 vCPUs (AMD EPYC).", "r²SCAN+rVV10 relaxations of a gas in our DFT code, with other functionals' single points, 5 runs (2 to 3 atoms): 29 to 800 s each on 8 vCPUs (AMD EPYC).", "r²SCAN+rVV10 relaxations with the treatment undone, in our DFT code (126 atoms): 477 s on 16 vCPUs (Intel Xeon).", "HSE06 single points in our DFT code, from r²SCAN+rVV10's states (126 atoms): 58 s on one H100.", "basin hopping on the learned potentials PET-MAD-XS and PET-MAD-S (1.6), 2 runs (125 atoms): 1,444 to 2,152 s each on 16 vCPUs (AMD EPYC).", "r²SCAN+rVV10 relaxations of a coverage's candidates in our DFT code, with other functionals' single points (125 atoms): 3,991 s on 16 vCPUs (AMD EPYC).", "relaxations with a learned potential, and not DFT (125 atoms): 2 s on one shared H100.", "a look for atoms to remove, on the learned potential PET-MAD-S (1.6): 1 s on 16 vCPUs (AMD EPYC).", "HSE06 single points in our DFT code, from r²SCAN+rVV10's states (125 atoms): 2,593 s on 32 vCPUs (Intel Xeon)."]}